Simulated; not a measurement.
{"formula": "PdPt6Sb2", "space_group": "Immm", "property": "optical response and colour of a metal", "method": {"name": "r²SCAN", "program": "dft", "known_error": "In our tests on 21 metals, its reflectance near 633 nm missed the measured one by 4 percentage points in the median, but by 19 to 28 in copper, TiN and AuAl₂, and in an earlier test by 38 in VN."}, "notes": ["The spectrum is that of independent particles, without local fields or spin–orbit coupling. The free electrons' damping isn't calculated, but taken as 0.1 eV. The transitions between bands are smeared by 0.1 eV, and their lifetimes, which would smooth peaks and dips, are left out.", "A reflectance is a flat surface's at normal incidence, and the colour is that of its mirror reflection in daylight. They and ε are means over polarisations. The film is free-standing and has that mean ε, and the sunlight is AM1.5G. The sphere is far smaller than the wavelength, and a value for a range is a mean over photon energy.", "The lowest plasmon is taken as the first energy at which ε₁ rises through zero with an ε₂ under 2, or under 5 if that zero is sharp. The strongest peak of energy loss can lie far higher. Over 8 eV ε₁ often grazes zero, so the plasmon can be many eV wide, and another zero could have counted. Its energy hasn't been tested against measurement."], "structure": {"cell": {"a": 4.106, "b": 5.716, "c": 13.359}, "sites": [["Pd", "2a", 0, 0, 0], ["Pt", "4i", 0, 0, 0.2104], ["Pt", "8l", 0, 0.2595, 0.3988], ["Sb", "4j", 0.5, 0, 0.3435]], "relaxed_in": "r²SCAN", "starting_structure": "a calculated one from the Alexandria database"}, "values": {"unscreened_plasma_energy_of_free_electrons_eV": 4.53, "least_unscreened_plasma_energy_over_polarisations_eV": 3.13, "polarisation_of_plasmon_and_onset": "along a", "lowest_plasmon_eV": 13.37, "interband_onset_eV": null, "reflectance_percent": {"450 nm": 51, "550 nm": 52, "633 nm": 59, "650 nm": 60}, "permittivity_at_633_nm": {"ε1": -5.2, "ε2": 19}, "interband_ε2": {"0.5 eV": 69, "0.75 eV": 51, "1 eV": 40, "1.25 eV": 31, "1.5 eV": 27, "2 eV": 18, "3 eV": 13, "5 eV": 7.9}, "plasmonic_quality_−ε1/ε2_at_633_nm": 0.28, "colour_CIELAB": {"L*": 78, "a*": 4, "b*": 3, "C*": 5}, "sunlight_absorbed_by_an_opaque_piece_percent": 38, "daylight_through_a_10_nm_film_percent": 26, "width_of_hyperbolic_range_eV": 0.0, "absorption_of_a_small_sphere_in_water_um2_per_um3": {"400 to 700 nm": 17, "700 to 1350 nm": 4.4}, "mean_interband_ε2_from_800_to_2500_nm": 41}, "ground_state": {"method": "r²SCAN", "program": "dft", "energy_above_hull_meV_per_atom": 115, "magnetic_order": "none"}, "notes_on_the_results": {"notes": ["The free electrons' plasma energy is 4.53 eV (5.6 along a, 3.1 along b and 4.5 along c). The plasmon is given for light polarised along a, where the crystal conducts best. That polarisation's ε₁ first rises through zero at 2.56 eV, but with an ε₂ of 13 that is too damped to count as a plasmon. The lowest zero that is sharp, or has little loss, is the plasmon at 13.37 eV.", "For light polarised along a, the ε₂ of the transitions between bands is already over 1 at 0.3 eV, the lowest energy that is looked at, so no onset is given. A clear window, in which it stays under 1 just above the plasmon, is looked for only where the plasmon lies under 5 eV.", "At 633 nm, depending on the polarisation, it reflects 61% along a, 60% along b and 57% along c, a contrast of 4 points.", "The absorption of a small sphere of it in water has no strong, clear peak between 0.5 and 5 eV, but rises to 55 μm² per μm³ by 5 eV. The sphere's plasmon needs ε₁ near −3.5 and a small ε₂.", "From 3.65 eV to 6.90 eV, ε₁ is negative for one polarisation and positive for another, and that is the widest of several such stretches. But to count as hyperbolic it has to be larger in size than ε₂ in both, and no such range is 0.05 eV wide. Within that stretch it comes nearest at 4.39 eV, where ε is −1.1 + 8.6i along a, −0.11 + 9.3i along b and 0.95 + 7.5i along c."]}, "run_times": {"this_property": ["r²SCAN single point with independent-particle optics (9 atoms, 432 k-points, 162 bands, k·p interpolation between the k-points): 5.0 min on 4 vCPUs (Intel Xeon)."]}}